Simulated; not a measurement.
{"material": "amorphous SiO₂/largely crystalline HfO₂ with an oxide layer of V, at 10.9×10¹⁴ cations/cm²", "family": "thinner and thicker dipole layers between amorphous silica and largely crystalline hafnia", "design": {"dopant": "V", "codopant": null, "share": 50, "cations": 12}, "added_cations_1e14_per_cm2": {"V": 10.88}, "method": "Learned potentials made this structure. NEP89 quenched the two films, and PET-MAD relaxed them, and then, with every mass set to 25 u, melted the middle of the stack at 5000 K, held it at 3200 K for 4.5 ps, cooled it to 1400 K in 9 ps and then to 100 K, and relaxed it. r²SCAN at 500 eV (PAW, Γ point, dipole correction) then relaxed it for up to 12 steps, towards 0.12 eV/Å. Atoms tagged 0 stayed where the potentials put them, and those tagged 2 moved as one body. The undoped stacks' and crystalline oxides' values were calculated beforehand in the DFT code, with the same PAW files. A threshold shift is the vacuum step of a blank, which is the same stack with a layer of HfO₂, less this stack's. Each film's order is measured by the strongest Bragg peak of its outermost 12 cations, which is 1 in a perfect crystal. With only that many atoms, even a glass has a sizeable peak by chance. They are mostly atoms that are held during the melt, so either film can be less ordered nearer the layer. A cell counts only if a chain of bonds to oxygen joins the silica to the hafnia. By our own rule, a bond is within 1.25 times the sum of two covalent radii, or 3.1 Å for Ag, Cd, Hg, Tl, Pb, Bi and Po. This test wasn't applied to the blank's cells, or to those of the check against measurements. The blank's layer has as many cations as this one. What HSE06 adds to the blank is taken from a blank with eight.", "check_against_measurements": "At this dose the method failed its check. With La, Al and Y, mean shifts from the blank were 0.37 V off, where predicting no shift gives 0.29, though the three came out in the measured order. From the stack with no layer, which wasn't the check's zero, they were 0.20 V off. The measured values were interpolated or scaled from other doses, and the other elements and quantities are unchecked at this one. No measured shift was compared for V.", "limits": "There is no silicon channel, gate metal or fixed charge, and the layer was put at the interface by hand. The potentials have no explicit long-range electrostatics. PET-MAD's energies favour large dipoles more than r²SCAN's do, so it probably exaggerates differences between layers. The slab's free faces can set its gap. The melt's height is fixed by an assumed volume for each oxide, which the added thickness mostly repeats.", "zero_of_the_shifts": "The blank only adds HfO₂ to HfO₂, which should shift nothing, yet its vacuum step lies 0.41 ± 0.05 V from that of the stack with no layer, for an unknown cause. So the zero of these shifts is unsure by about that much, and those from the blank were mostly more negative than the measured ones.", "threshold_shift_of_all_cells_V": {"mean": -0.652, "standard_error": 0.079, "cells": 111, "mean_from_the_stack_with_no_layer": -0.259}, "r2SCAN": {"vacuum_step_hafnia_less_silica_eV": -1.852, "slab_gap_eV": 2.014, "highest_filled_state_shares": {"O": 0.95, "Si": 0.02, "Hf": 0.01, "V": 0.03}, "lowest_empty_state_shares": {"O": 0.24, "Si": 0.0, "Hf": 0.0, "V": 0.75}, "threshold_shift_V": -0.092, "largest_force_left_eV_per_angstrom": 0.104, "dopants": {"V": {"effective_coordination_number": 3.84, "oxygen_bond_angstrom": 1.717, "share_of_its_oxygens_on_Si": 0.21, "share_of_its_oxygens_on_Hf": 0.45}}, "strongest_Bragg_peak_of_the_outermost": {"Hf": 1.0, "Si": 0.69}, "fewest_bonds_to_cut_to_part_the_films": 5, "Si_O_Si_bridges": 43, "oxygens_on_one_Si": 10, "O_O_bonds": 0}, "structure_from_the_learned_potentials": {"cell_angstrom": [10.5, 10.5, 32.0], "elements": "O O O O O Si Si O O O O O O O Si O O Si O O O Si Si Si Si O O Si O O O Si O Si O O O O O O O Si O O O Si O Si O O Si Si O O Si O Si O O Si Si O O O Si O Si O O Si O Si Hf Hf Hf Hf Hf O O O O Hf O O Hf O Hf Hf Hf O O O O Hf O Hf O O O O O O O O O O O O O O O Hf Hf O Hf O Hf O O O Hf O Hf O O O O Hf O Hf O Hf Hf Hf O O O O O O O O O Hf O O V V O O O O O V O V V O O V O O O O O O O V O V O O O O O O V O O O V O O V O V", "tags": "111011110011111000011110100010110000011011011000010000010010110001100001212121212122212122111222111222212211211212212212111122111111212212212211111111111111111111111111111111111111111111", "positions_angstrom": [[7.754, 0.246, 18.759], [2.578, 7.722, 10.754], [2.28, 4.603, 10.165], [6.349, 4.383, 5.92], [6.66, 8.818, 9.644], [3.551, 7.555, 12.056], [10.075, 5.49, 12.691], [3.563, 8.799, 13.097], [3.03, 7.819, 6.272], [0.044, 4.913, 8.65], [6.97, 0.647, 11.618], [6.862, 3.212, 11.736], [7.689, 7.66, 11.793], [5.103, 1.601, 13.122], [1.816, 1.064, 10.002], [4.617, 9.996, 6.441], [5.6, 1.878, 5.926], [1.66, 4.864, 8.707], [2.139, 3.711, 7.674], [5.083, 7.463, 11.553], [4.985, 5.002, 14.32], [5.902, 1.908, 11.744], [2.485, 8.878, 9.614], [7.954, 4.515, 6.184], [6.452, 7.586, 10.77], [3.749, 8.804, 8.621], [10.024, 2.492, 7.606], [2.183, 3.877, 6.054], [4.89, 2.152, 10.521], [4.959, 3.397, 8.0], [10.21, 7.036, 12.212], [8.454, 3.351, 11.488], [3.728, 3.622, 5.624], [8.817, 10.15, 6.32], [9.662, 0.844, 5.589], [1.021, 2.878, 5.458], [1.15, 9.013, 8.619], [8.965, 4.206, 18.481], [6.556, 6.459, 9.568], [2.187, 6.271, 8.111], [8.78, 4.843, 11.982], [2.001, 3.758, 11.539], [5.723, 0.973, 8.399], [9.527, 8.522, 10.125], [2.551, 10.219, 10.536], [6.803, 7.678, 8.471], [1.872, 5.429, 5.645], [10.202, 9.527, 9.103], [5.679, 7.827, 7.302], [0.278, 0.517, 9.699], [5.149, 3.364, 6.372], [10.038, 2.383, 5.978], [9.385, 9.998, 7.822], [8.171, 4.303, 7.8], [5.798, 0.552, 6.817], [2.991, 1.586, 8.898], [9.48, 3.697, 8.548], [8.848, 3.365, 5.438], [9.194, 2.146, 12.322], [4.233, 8.568, 7.107], [3.696, 8.846, 14.708], [8.979, 3.167, 9.971], [7.244, 10.468, 6.437], [8.555, 5.945, 5.668], [9.135, 7.288, 6.387], [0.796, 4.53, 12.307], [4.582, 2.047, 8.941], [8.223, 7.359, 7.746], [0.26, 7.228, 6.565], [1.817, 6.752, 6.6], [8.934, 8.699, 5.586], [9.208, 8.194, 11.687], [0.81, 1.375, 26.126], [5.209, 5.24, 22.342], [3.405, 3.125, 25.041], [5.07, 8.758, 22.453], [8.653, 6.625, 25.018], [3.522, 2.764, 22.906], [2.288, 4.874, 24.745], [6.164, 3.53, 22.498], [7.534, 4.876, 24.733], [2.29, 6.458, 21.285], [4.776, 3.129, 26.514], [7.218, 10.12, 26.551], [6.07, 1.374, 26.137], [0.952, 6.154, 22.686], [3.406, 6.627, 25.038], [4.756, 6.73, 19.253], [8.651, 10.125, 25.017], [1.962, 3.123, 26.562], [6.34, 6.93, 22.647], [3.939, 5.048, 20.638], [3.084, 6.258, 12.876], [6.07, 4.875, 26.134], [10.02, 3.125, 26.493], [0.814, 4.873, 26.128], [6.188, 3.458, 18.349], [2.406, 6.996, 19.223], [8.806, 7.097, 16.407], [4.815, 1.381, 24.556], [4.816, 8.375, 24.554], [7.219, 6.625, 26.549], [1.961, 6.626, 26.554], [4.759, 2.168, 20.527], [7.534, 8.374, 24.73], [10.062, 1.378, 24.536], [9.905, 9.529, 17.89], [8.808, 3.14, 22.964], [10.063, 8.379, 24.538], [6.074, 10.381, 22.164], [2.78, 7.756, 15.399], [6.072, 8.373, 26.133], [0.904, 8.479, 19.1], [7.218, 3.126, 26.551], [0.814, 8.376, 26.125], [3.632, 6.553, 22.875], [3.403, 10.128, 25.037], [4.774, 10.128, 26.509], [5.838, 1.365, 15.93], [1.96, 10.126, 26.558], [4.336, 3.496, 19.138], [4.339, 7.99, 20.77], [2.169, 1.267, 22.422], [0.681, 10.46, 22.597], [10.021, 6.626, 26.492], [4.774, 6.627, 26.514], [5.493, 10.155, 17.777], [10.017, 8.567, 22.353], [8.929, 6.715, 22.93], [2.534, 6.39, 16.886], [0.921, 7.692, 17.119], [10.243, 4.612, 22.378], [8.652, 3.126, 25.018], [9.594, 1.371, 22.427], [2.287, 1.378, 24.743], [10.063, 4.874, 24.54], [0.916, 4.855, 20.488], [2.29, 8.379, 24.744], [4.813, 4.88, 24.555], [8.736, 10.063, 22.898], [10.018, 10.131, 26.491], [7.534, 1.375, 24.739], [2.12, 10.034, 18.437], [5.314, 1.776, 22.381], [0.72, 2.723, 22.339], [3.22, 3.662, 12.574], [9.951, 8.478, 16.499], [4.514, 1.402, 14.769], [3.52, 10.454, 15.045], [0.22, 1.487, 18.487], [0.971, 5.102, 17.783], [6.33, 5.907, 20.465], [1.166, 8.171, 21.141], [8.356, 5.902, 15.226], [1.592, 2.264, 11.058], [10.416, 5.199, 19.049], [8.402, 0.593, 12.668], [2.124, 1.241, 20.442], [10.242, 9.184, 15.124], [3.464, 4.868, 13.932], [3.017, 2.349, 18.164], [2.482, 5.114, 15.367], [3.631, 2.682, 15.098], [10.034, 9.807, 20.303], [4.008, 7.942, 17.611], [7.312, 6.568, 14.277], [9.804, 5.465, 14.306], [6.941, 0.474, 17.062], [3.545, 10.233, 22.88], [5.503, 8.55, 17.079], [8.837, 5.184, 20.991], [7.539, 4.526, 16.105], [9.03, 1.669, 20.501], [8.384, 7.978, 20.9], [8.11, 2.018, 17.038], [5.224, 8.508, 15.343], [7.685, 3.574, 17.524], [6.358, 7.439, 18.05], [7.91, 0.68, 14.16], [9.358, 9.606, 12.451], [9.35, 0.513, 19.282], [10.065, 6.818, 19.151], [7.543, 9.672, 16.349], [7.796, 6.533, 21.412], [4.026, 5.275, 17.999], [1.903, 1.172, 18.782]]}, "structure_after_r2SCAN": {"cell_angstrom": [10.5, 10.5, 32.0], "elements": "O O O O O Si Si O O O O O O O Si O O Si O O O Si Si Si Si O O Si O O O Si O Si O O O O O O O Si O O O Si O Si O O Si Si O O Si O Si O O Si Si O O O Si O Si O O Si O Si Hf Hf Hf Hf Hf O O O O Hf O O Hf O Hf Hf Hf O O O O Hf O Hf O O O O O O O O O O O O O O O Hf Hf O Hf O Hf O O O Hf O Hf O O O O Hf O Hf O Hf Hf Hf O O O O O O O O O Hf O O V V O O O O O V O V V O O V O O O O O O O V O V O O O O O O V O O O V O O V O V", "tags": "111011110011111000011110100010110000011011011000010000010010110001100001212121212122212122111222111222212211211212212212111122111111212212212211111111111111111111111111111111111111111111", "positions_angstrom": [[7.648, 0.667, 18.823], [2.588, 7.773, 10.784], [2.248, 4.623, 10.179], [6.349, 4.383, 5.92], [6.645, 8.816, 9.644], [3.578, 7.613, 12.072], [10.03, 5.544, 12.705], [3.7, 8.911, 13.056], [3.03, 7.819, 6.272], [0.044, 4.913, 8.65], [6.926, 0.729, 11.632], [6.837, 3.303, 11.616], [7.681, 7.679, 11.786], [5.119, 1.833, 13.131], [1.805, 1.09, 10.005], [4.617, 9.996, 6.441], [5.6, 1.878, 5.926], [1.66, 4.864, 8.707], [2.139, 3.711, 7.674], [5.086, 7.415, 11.542], [4.981, 5.067, 14.302], [5.881, 2.009, 11.705], [2.488, 8.903, 9.615], [7.954, 4.515, 6.184], [6.45, 7.576, 10.76], [3.749, 8.804, 8.621], [10.024, 2.492, 7.606], [2.183, 3.877, 6.054], [4.834, 2.164, 10.51], [4.959, 3.397, 8.0], [10.195, 7.095, 12.249], [8.44, 3.408, 11.468], [3.728, 3.622, 5.624], [8.817, 10.15, 6.32], [9.662, 0.844, 5.589], [1.021, 2.878, 5.458], [1.15, 9.013, 8.619], [8.881, 4.668, 18.618], [6.573, 6.454, 9.564], [2.187, 6.271, 8.111], [8.754, 4.904, 11.961], [1.959, 3.803, 11.557], [5.723, 0.973, 8.399], [9.526, 8.529, 10.129], [2.556, 10.25, 10.53], [6.803, 7.678, 8.471], [1.872, 5.429, 5.645], [10.202, 9.527, 9.103], [5.679, 7.827, 7.302], [0.274, 0.52, 9.712], [5.149, 3.364, 6.372], [10.038, 2.383, 5.978], [9.385, 9.998, 7.822], [8.171, 4.303, 7.8], [5.798, 0.552, 6.817], [2.969, 1.596, 8.882], [9.48, 3.697, 8.548], [8.848, 3.365, 5.438], [9.103, 2.218, 12.381], [4.233, 8.568, 7.107], [3.762, 9.049, 14.661], [9.025, 3.167, 9.986], [7.244, 10.468, 6.437], [8.555, 5.945, 5.668], [9.135, 7.288, 6.387], [0.754, 4.573, 12.344], [4.564, 2.046, 8.921], [8.223, 7.359, 7.746], [0.26, 7.228, 6.565], [1.817, 6.752, 6.6], [8.934, 8.699, 5.586], [9.189, 8.233, 11.687], [0.508, 2.002, 26.186], [4.986, 5.86, 22.443], [3.103, 3.753, 25.102], [4.847, 9.379, 22.532], [8.351, 7.252, 25.078], [3.24, 3.391, 22.981], [1.986, 5.501, 24.806], [5.893, 4.124, 22.601], [7.231, 5.503, 24.794], [2.045, 6.979, 21.379], [4.474, 3.757, 26.575], [6.916, 10.747, 26.612], [5.768, 2.001, 26.198], [0.697, 6.716, 22.767], [3.104, 7.254, 25.099], [4.558, 7.305, 19.364], [8.349, 10.752, 25.077], [1.66, 3.75, 26.623], [6.11, 7.558, 22.74], [3.744, 5.61, 20.734], [3.064, 6.375, 12.958], [5.768, 5.502, 26.195], [9.718, 3.752, 26.553], [0.512, 5.5, 26.188], [6.07, 3.958, 18.516], [2.295, 7.526, 19.342], [8.895, 7.564, 16.204], [4.513, 2.009, 24.616], [4.513, 9.003, 24.615], [6.917, 7.253, 26.609], [1.659, 7.253, 26.615], [4.467, 2.692, 20.643], [7.232, 9.002, 24.791], [9.76, 2.006, 24.597], [9.812, 9.978, 17.867], [8.528, 3.743, 23.005], [9.761, 9.006, 24.598], [5.856, 10.999, 22.297], [2.764, 8.036, 15.356], [5.77, 9.0, 26.193], [0.811, 8.997, 19.142], [6.916, 3.754, 26.611], [0.512, 9.004, 26.186], [3.389, 7.178, 22.932], [3.101, 10.756, 25.098], [4.472, 10.756, 26.57], [5.769, 1.805, 15.93], [1.658, 10.753, 26.619], [4.186, 4.035, 19.247], [4.225, 8.635, 20.816], [1.921, 1.9, 22.449], [0.434, 11.073, 22.634], [9.719, 7.254, 26.553], [4.472, 7.254, 26.575], [5.331, 10.628, 17.83], [9.793, 9.209, 22.384], [8.667, 7.376, 22.987], [2.475, 6.747, 16.889], [0.958, 8.19, 17.161], [9.972, 5.206, 22.446], [8.349, 3.753, 25.078], [9.342, 1.991, 22.478], [1.985, 2.005, 24.803], [9.76, 5.501, 24.6], [0.706, 5.388, 20.562], [1.987, 9.006, 24.805], [4.511, 5.507, 24.616], [8.495, 10.679, 22.934], [9.716, 10.758, 26.552], [7.232, 2.002, 24.8], [2.047, 10.57, 18.571], [5.049, 2.368, 22.501], [0.46, 3.34, 22.44], [3.179, 3.789, 12.592], [10.015, 8.953, 16.472], [4.473, 1.685, 14.744], [3.604, 10.666, 14.974], [0.083, 1.967, 18.388], [0.875, 5.582, 17.822], [6.104, 6.498, 20.583], [0.967, 8.708, 21.206], [8.344, 6.229, 15.228], [1.593, 2.289, 11.079], [10.294, 5.725, 19.077], [8.351, 0.639, 12.683], [1.808, 1.908, 20.468], [10.369, 9.743, 15.153], [3.441, 4.959, 13.993], [2.902, 2.883, 18.221], [2.537, 5.38, 15.457], [3.46, 2.892, 15.02], [9.918, 10.308, 20.294], [3.892, 8.418, 17.632], [7.278, 6.794, 14.238], [9.71, 5.558, 14.32], [6.769, 0.907, 17.152], [3.303, 10.88, 22.928], [5.42, 8.979, 17.134], [8.62, 5.834, 21.051], [7.471, 5.028, 16.287], [8.961, 2.179, 20.491], [8.168, 8.596, 20.902], [7.939, 2.481, 17.176], [5.242, 8.725, 15.403], [7.569, 4.043, 17.682], [6.246, 7.935, 18.166], [7.817, 0.694, 14.158], [9.304, 9.651, 12.454], [9.246, 1.009, 19.272], [9.933, 7.349, 19.13], [7.35, 10.095, 16.436], [7.579, 7.175, 21.478], [3.916, 5.787, 18.091], [1.749, 1.72, 18.804]]}, "notes_on_the_results": {"note": "This is one small cell. Its step scatters from cell to cell by 0.6 to 1.2 V, depending on the layer, so only the mean of many is a prediction. A state's shares are as the DFT code divides it among the atoms, and another division would give other shares. In 27 of the 111 cells in the mean, cutting 3 bonds or fewer would part the two films. The other 84 have a mean shift of −0.61 ± 0.08 V."}, "run_times": ["melt and quench of 2 cells with the learned potential PET-MAD, 64 runs (186 atoms): 2,496 to 8,073 s each on 4 vCPUs (AMD EPYC, Intel Xeon).", "r²SCAN relaxation, 127 runs (186 atoms): 136 to 1,476 s each on 16 vCPUs (AMD EPYC, Intel Xeon).", "HSE06 single point, 4 runs (186 atoms): 783 to 1,793 s each on 16 vCPUs (AMD EPYC, Intel Xeon)."]}